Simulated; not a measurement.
{"material": "amorphous SiO₂/largely crystalline HfO₂ with an oxide layer of 75% In and 25% Lu", "family": "dipole layers between amorphous silica and largely crystalline hafnia", "design": {"dopant": "In", "codopant": "Lu", "share": 25}, "added_cations_1e14_per_cm2": {"In": 5.44, "Lu": 1.81}, "method": "Learned potentials made this structure. NEP89 quenched the two films, and PET-MAD relaxed them, and then, with every mass set to 25 u, melted the middle of the stack at 5000 K, held it at 3200 K for 4.5 ps, cooled it to 1400 K in 9 ps and then to 100 K, and relaxed it. r²SCAN at 500 eV (PAW, Γ point, dipole correction) then relaxed it for up to 12 steps, towards 0.12 eV/Å. Atoms tagged 0 stayed where the potentials put them, and those tagged 2 moved as one body. The undoped stacks' and crystalline oxides' values were calculated beforehand in the DFT code, with the same PAW files. A threshold shift is the vacuum step of a blank, which is the same stack with a layer of HfO₂, less this stack's.", "check_against_measurements": "This method missed its check: for six elements, differences between mean shifts were 0.32 V off, where 0.25 was allowed and predicting no change gives 0.44. That supports a large change's direction, and not its size. The other quantities are unchecked. No measured shift was compared for In. No measured shift was compared for Lu.", "limits": "There is no silicon channel, gate metal or fixed charge, and the layer was put at the interface by hand. The potentials have no explicit long-range electrostatics. PET-MAD's energies favour large dipoles more than r²SCAN's do, so it probably exaggerates differences between layers. The slab's free faces can set its gap. The melt's height is fixed by an assumed volume for each oxide, which the added thickness mostly repeats.", "note": "This is one small glass. Its step scatters from glass to glass by 0.6 to 1.2 V, depending on the layer, so only the mean of many is a prediction. A state's shares are as the DFT code divides it among the atoms, and another division would give other shares.", "zero_of_the_shifts": "The blank only adds HfO₂ to HfO₂, which should shift nothing, yet its vacuum step lies 0.26 ± 0.05 V from that of the stack with no layer, for an unknown cause. So the zero of these shifts is unsure by about that much, and those from the blank were mostly more negative than the measured ones. This layer's mean shift is negative from the blank and positive from the stack with no layer, so the calculation doesn't show which way it moves a threshold.", "threshold_shift_of_all_cells_V": {"mean": -0.205, "standard_error": 0.072, "cells": 127, "mean_from_the_stack_with_no_layer": 0.057}, "r2SCAN": {"vacuum_step_hafnia_less_silica_eV": -1.145, "slab_gap_eV": 3.443, "highest_filled_state_shares": {"O": 0.95, "Si": 0.02, "Hf": 0.0, "Lu": 0.01, "In": 0.02}, "lowest_empty_state_shares": {"O": 0.57, "Si": 0.04, "Hf": 0.06, "Lu": 0.02, "In": 0.31}, "threshold_shift_V": -0.473, "largest_force_left_eV_per_angstrom": 0.069, "dopants": {"In": {"effective_coordination_number": 4.45, "oxygen_bond_angstrom": 2.103, "share_of_its_oxygens_on_Si": 0.38, "share_of_its_oxygens_on_Hf": 0.52}, "Lu": {"effective_coordination_number": 5.32, "oxygen_bond_angstrom": 2.212, "share_of_its_oxygens_on_Si": 0.64, "share_of_its_oxygens_on_Hf": 0.55}}, "Si_O_Si_bridges": 40, "oxygens_on_one_Si": 16, "O_O_bonds": 0}, "structure_from_the_learned_potentials": {"cell_angstrom": [10.5, 10.5, 29.0], "elements": "O O O O Si O Si O O O O O Si O O Si Si Si O Si Si O O O Si O Si O O Si O O O Si O O O O O Si Si O O Si O O O O O Si Si O O O O O O Si Si O Si O O O Si Si O O Si O O Si O O Hf Hf O O O O O O O O O Hf Hf O Hf O Hf Hf Hf Hf O O Hf O Hf O O O O O O O O Hf Hf O Hf Hf Hf O O O Hf O O O O O O Hf O Hf O O O O O O Hf Hf O O O Hf O O O O Hf Hf O Lu In In In O O O O O O O O In O O O Lu In In", "tags": "10110000110111101011100100001110110111110001000101110100000011100101001011211212112221121211122221221211121222221122222121121111121221211112221211111111111111111111", "positions_angstrom": [[0.89, 7.84, 12.313], [8.443, 6.073, 7.802], [6.108, 4.404, 12.022], [5.086, 10.469, 11.654], [9.724, 2.888, 8.283], [2.887, 0.908, 7.988], [4.263, 3.494, 6.956], [10.034, 6.24, 5.792], [0.941, 8.902, 10.042], [9.964, 3.276, 11.825], [4.219, 4.968, 6.289], [10.224, 6.571, 10.174], [3.749, 1.702, 9.115], [5.174, 6.284, 10.358], [2.997, 8.763, 16.364], [7.697, 0.242, 5.813], [3.881, 1.125, 12.076], [8.454, 5.959, 6.169], [6.772, 9.559, 9.902], [10.05, 4.215, 13.154], [5.048, 3.822, 13.138], [3.634, 6.554, 8.15], [2.22, 6.694, 5.986], [9.373, 3.391, 14.391], [1.938, 1.7, 6.901], [7.77, 4.581, 5.578], [6.352, 8.117, 6.072], [4.83, 7.526, 5.928], [7.777, 5.677, 10.326], [5.223, 9.927, 10.09], [7.221, 4.475, 16.863], [3.028, 2.708, 6.2], [8.924, 8.823, 8.966], [9.099, 5.678, 9.306], [8.655, 2.882, 7.096], [9.204, 2.024, 9.535], [6.331, 8.964, 14.268], [4.781, 2.232, 12.842], [3.276, 1.716, 10.666], [9.378, 1.863, 11.171], [7.491, 9.409, 8.456], [9.236, 10.458, 5.369], [0.541, 7.594, 7.887], [1.019, 7.404, 10.739], [6.641, 9.567, 5.34], [3.904, 3.24, 8.548], [10.012, 4.357, 8.918], [4.239, 8.677, 9.781], [6.643, 8.289, 7.655], [3.915, 7.056, 9.684], [6.448, 5.827, 11.303], [0.879, 6.984, 14.94], [7.672, 0.173, 7.447], [2.498, 6.779, 10.477], [0.144, 10.117, 7.654], [0.609, 8.67, 5.486], [5.844, 3.1, 6.784], [0.024, 8.908, 8.735], [0.727, 7.261, 6.286], [7.322, 1.73, 5.261], [10.406, 6.86, 16.228], [0.021, 0.749, 11.322], [6.139, 6.787, 15.366], [1.306, 0.767, 5.729], [0.179, 10.134, 6.024], [5.703, 7.496, 13.902], [0.671, 2.4, 7.702], [1.05, 4.449, 13.866], [3.73, 6.478, 6.553], [7.495, 7.1, 5.527], [5.054, 0.729, 9.146], [7.357, 3.101, 6.167], [9.39, 1.902, 16.406], [0.551, 10.118, 14.693], [7.42, 7.043, 23.311], [9.005, 1.059, 18.32], [9.404, 3.333, 18.459], [8.568, 1.794, 23.739], [5.008, 1.791, 20.117], [8.894, 3.545, 21.926], [2.131, 2.015, 19.769], [10.353, 8.904, 20.131], [3.318, 5.29, 23.736], [0.92, 3.541, 21.733], [0.881, 8.793, 23.692], [1.493, 0.085, 19.654], [2.61, 5.94, 14.092], [8.569, 8.792, 23.739], [5.994, 3.458, 19.517], [6.168, 3.546, 21.726], [6.113, 6.787, 19.591], [3.918, 8.726, 18.03], [0.788, 7.347, 19.588], [7.42, 3.544, 23.312], [3.324, 8.797, 23.735], [6.127, 8.795, 23.68], [4.76, 8.796, 22.206], [5.812, 9.516, 17.639], [10.011, 8.794, 22.217], [3.323, 1.794, 23.735], [5.704, 3.971, 14.666], [3.639, 3.544, 21.918], [4.925, 6.798, 17.879], [3.306, 0.196, 18.386], [7.629, 7.124, 18.117], [3.644, 7.044, 21.926], [1.575, 3.868, 17.943], [4.759, 1.796, 22.206], [7.423, 0.042, 23.312], [0.879, 1.795, 23.694], [10.011, 1.795, 22.218], [2.173, 3.542, 23.316], [8.649, 5.142, 18.116], [8.883, 9.523, 13.262], [8.892, 7.047, 21.921], [6.123, 5.295, 23.683], [2.173, 7.044, 23.317], [6.17, 7.042, 21.724], [0.922, 7.047, 21.732], [4.914, 5.266, 20.121], [3.643, 0.046, 21.919], [10.154, 1.572, 20.067], [3.675, 4.63, 13.047], [2.178, 0.043, 23.318], [2.799, 0.358, 12.924], [6.163, 0.096, 19.483], [9.327, 5.62, 12.916], [0.485, 0.21, 17.964], [8.394, 9.953, 16.855], [0.875, 5.298, 23.684], [5.208, 8.699, 20.008], [8.565, 5.296, 23.736], [4.757, 5.293, 22.208], [0.598, 3.417, 19.586], [6.127, 1.797, 23.679], [7.992, 10.177, 19.431], [2.396, 8.524, 19.446], [5.19, 5.224, 16.434], [10.022, 5.304, 16.547], [8.896, 0.044, 21.926], [0.922, 0.043, 21.737], [6.171, 0.043, 21.726], [7.211, 8.419, 16.574], [10.007, 5.297, 22.212], [4.117, 7.28, 13.692], [0.546, 3.379, 15.977], [7.048, 0.046, 12.884], [1.853, 10.427, 16.248], [3.169, 2.389, 17.952], [6.562, 6.936, 12.554], [7.261, 1.142, 14.659], [3.348, 5.324, 15.762], [0.386, 7.421, 17.65], [7.929, 1.498, 11.76], [2.209, 1.943, 16.141], [9.012, 7.571, 15.682], [4.808, 3.684, 17.839], [0.916, 10.097, 12.64], [7.363, 5.046, 19.66], [7.084, 1.929, 18.655], [10.352, 5.428, 19.894], [9.604, 7.532, 13.565], [7.578, 3.038, 15.327], [9.124, 0.251, 15.069]]}, "structure_after_r2SCAN": {"cell_angstrom": [10.5, 10.5, 29.0], "elements": "O O O O Si O Si O O O O O Si O O Si Si Si O Si Si O O O Si O Si O O Si O O O Si O O O O O Si Si O O Si O O O O O Si Si O O O O O O Si Si O Si O O O Si Si O O Si O O Si O O Hf Hf O O O O O O O O O Hf Hf O Hf O Hf Hf Hf Hf O O Hf O Hf O O O O O O O O Hf Hf O Hf Hf Hf O O O Hf O O O O O O Hf O Hf O O O O O O Hf Hf O O O Hf O O O O Hf Hf O Lu In In In O O O O O O O O In O O O Lu In In", "tags": "10110000110111101011100100001110110111110001000101110100000011100101001011211212112221121211122221221211121222221122222121121111121221211112221211111111111111111111", "positions_angstrom": [[0.9, 7.671, 12.241], [8.443, 6.073, 7.802], [6.033, 4.214, 11.803], [4.968, 10.334, 11.592], [9.724, 2.888, 8.283], [2.887, 0.908, 7.988], [4.263, 3.494, 6.956], [10.034, 6.24, 5.792], [0.98, 8.83, 10.025], [9.98, 3.066, 11.636], [4.219, 4.968, 6.289], [10.179, 6.559, 10.127], [3.747, 1.699, 9.1], [5.17, 6.238, 10.292], [2.867, 8.307, 16.066], [7.697, 0.242, 5.813], [3.776, 0.996, 12.011], [8.454, 5.959, 6.169], [6.733, 9.529, 9.891], [10.011, 3.988, 12.965], [4.97, 3.665, 12.93], [3.634, 6.554, 8.15], [2.22, 6.694, 5.986], [9.283, 3.124, 14.139], [1.938, 1.7, 6.901], [7.77, 4.581, 5.578], [6.352, 8.117, 6.072], [4.83, 7.526, 5.928], [7.748, 5.579, 10.256], [5.172, 9.88, 10.018], [7.097, 4.095, 16.677], [3.028, 2.708, 6.2], [8.925, 8.833, 8.982], [9.073, 5.645, 9.282], [8.655, 2.882, 7.096], [9.117, 1.957, 9.428], [6.254, 8.702, 14.187], [4.715, 2.063, 12.752], [3.204, 1.642, 10.618], [9.283, 1.699, 11.039], [7.491, 9.409, 8.456], [9.236, 10.458, 5.369], [0.541, 7.594, 7.887], [1.025, 7.3, 10.667], [6.641, 9.567, 5.34], [3.904, 3.24, 8.548], [10.012, 4.357, 8.918], [4.194, 8.636, 9.711], [6.643, 8.289, 7.655], [3.909, 7.014, 9.665], [6.411, 5.676, 11.205], [0.755, 6.636, 14.727], [7.672, 0.173, 7.447], [2.498, 6.678, 10.43], [0.144, 10.117, 7.654], [0.609, 8.67, 5.486], [5.844, 3.1, 6.784], [0.024, 8.908, 8.735], [0.727, 7.261, 6.286], [7.322, 1.73, 5.261], [10.247, 6.447, 15.97], [-0.128, 0.517, 11.107], [6.003, 6.479, 15.206], [1.306, 0.767, 5.729], [0.179, 10.134, 6.024], [5.617, 7.254, 13.78], [0.671, 2.4, 7.702], [1.006, 4.154, 13.677], [3.73, 6.478, 6.553], [7.495, 7.1, 5.527], [5.048, 0.718, 9.122], [7.357, 3.101, 6.167], [9.358, 1.556, 16.123], [0.397, 9.664, 14.423], [7.299, 6.569, 22.998], [8.886, 0.652, 18.016], [9.253, 2.912, 18.215], [8.447, 1.32, 23.426], [4.883, 1.354, 19.796], [8.773, 3.071, 21.613], [2.002, 1.555, 19.462], [10.234, 8.431, 19.823], [3.197, 4.816, 23.424], [0.799, 3.067, 21.42], [0.76, 8.319, 23.379], [1.36, -0.375, 19.345], [2.522, 5.732, 13.886], [8.448, 8.318, 23.426], [5.88, 3.018, 19.195], [6.048, 3.072, 21.414], [5.98, 6.342, 19.306], [3.796, 8.291, 17.735], [0.693, 6.894, 19.305], [7.299, 3.07, 23.0], [3.203, 8.323, 23.423], [6.006, 8.321, 23.368], [4.639, 8.322, 21.893], [5.676, 9.114, 17.36], [9.89, 8.32, 21.904], [3.202, 1.32, 23.422], [5.646, 3.79, 14.431], [3.518, 3.07, 21.605], [4.765, 6.378, 17.637], [3.165, -0.249, 18.08], [7.494, 6.721, 17.874], [3.523, 6.57, 21.613], [1.46, 3.429, 17.657], [4.638, 1.322, 21.893], [7.302, -0.432, 23.0], [0.758, 1.321, 23.381], [9.89, 1.321, 21.905], [2.052, 3.068, 23.003], [8.562, 4.761, 17.913], [8.709, 9.281, 12.98], [8.771, 6.573, 21.608], [6.002, 4.821, 23.37], [2.052, 6.57, 23.004], [6.049, 6.568, 21.412], [0.801, 6.573, 21.419], [4.774, 4.797, 19.807], [3.522, -0.428, 21.606], [10.044, 1.103, 19.756], [3.594, 4.454, 12.787], [2.057, -0.431, 23.005], [2.662, 0.234, 12.818], [6.059, -0.338, 19.188], [9.316, 5.398, 12.702], [0.365, -0.242, 17.652], [8.289, 9.614, 16.556], [0.754, 4.824, 23.372], [5.083, 8.257, 19.712], [8.444, 4.822, 23.423], [4.636, 4.819, 21.895], [0.473, 2.962, 19.286], [6.006, 1.323, 23.367], [7.889, 9.754, 19.121], [2.281, 8.079, 19.143], [5.062, 4.849, 16.213], [9.879, 4.888, 16.279], [8.775, -0.43, 21.614], [0.801, -0.431, 21.424], [6.05, -0.431, 21.414], [7.108, 8.067, 16.326], [9.886, 4.823, 21.899], [4.045, 7.064, 13.489], [0.503, 3.008, 15.675], [6.927, -0.147, 12.695], [1.735, 9.989, 15.954], [3.059, 1.925, 17.664], [6.547, 6.714, 12.485], [7.127, 0.88, 14.48], [3.239, 5.014, 15.509], [0.209, 6.99, 17.401], [7.841, 1.377, 11.656], [2.109, 1.503, 15.839], [8.874, 7.185, 15.425], [4.676, 3.248, 17.524], [0.836, 9.91, 12.414], [7.233, 4.612, 19.406], [6.957, 1.485, 18.33], [10.218, 4.976, 19.591], [9.513, 7.33, 13.345], [7.51, 2.762, 15.104], [9.008, -0.051, 14.801]]}, "run_times": ["melt and quench of 2 cells with the learned potential PET-MAD, 64 runs (164 atoms): 2,206 to 5,253 s each on 4 vCPUs (AMD EPYC, Intel Xeon).", "r²SCAN relaxation, 128 runs (164 atoms): 121 to 874 s each on 16 vCPUs (AMD EPYC, Intel Xeon).", "HSE06 single point, 4 runs (164 atoms): 380 to 559 s each on 16 vCPUs (AMD EPYC)."]}